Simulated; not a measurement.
{"step": "Rh(C2H5)Cl2* → RhCl2* + C2H5*", "face": "RhAl(110)", "about": "Part of a network of reactions for the thermal atomic layer deposition of RhAl on itself. The slab was cut from the crystal at rev-vdW-DF2's lattice (a = 2.990 Å), and is 6.4 Å thick, with its lowest 50% of atoms held and Al and Rh outermost. In rev-vdW-DF2 it had the lowest surface energy of 8 endings of 5 low-index faces that aren't polar, each in its smallest cell, at chemical potentials midway between those of the film's equilibria with its two neighbouring solids. In rev-vdW-DF2's tests of this slab with Cl, CO and an adatom, a finer k-mesh than the energies' moved an energy of adsorption by up to 0.04 eV (2.3%), a wider cell (where the site was the same) by 0.009 eV (0.5%), and more held layers by 0.06 eV (3.7%), where the percentages are of those energies' mean size.", "method": "Plane-wave PAW DFT in our DFT code. rev-vdW-DF2 made the structures and vibrations, from starts that learned potentials proposed, and r²SCAN+rVV10, optB88-vdW and RPBE are single points on those structures. optB88-vdW is close kin to rev-vdW-DF2, so their agreement shows little, and RPBE has no dispersion, so it binds large fragments too weakly. A star marks what is adsorbed. Each fragment is alone in its cell on a clean face, where a film that grows is crowded and rough. Energies are electronic, with no zero-point energy unless they say so. The slab is Al32Rh32, with its lowest 32 atoms held, in a cell of 1.01 nm² by 25 Å, with a dipole correction. Its k-mesh is 2×2 shifted for structures and 3×3 for energies, which are extrapolated from a Gaussian smearing of 0.2 eV. Each energy had a search for lower electronic states. rev-vdW-DF2's also tested for a magnet, and the other methods have spin only where it found one. Wavenumbers are with the slab held still, so by the reduced mass the stretch of a bond to one of its atoms is too low, by up to about half where that atom is much the lighter. Reactants and products are each at their lowest found, and apart, from runs that aren't among those timed here. Atoms count as bonded within 1.22 times the sum of their covalent radii plus 0.1 Å, and hollows of different stacking aren't told apart.", "search": "The learned potential PET-MAD began 18 scans and 40 guesses with the bonds half made, and refined the lowest, which it also tried at 24 other places. Another learned potential climbed from 32 copies of the lowest tops. DFT tried 4 of the lowest paths, and a lower one may exist. Moves between sites and conformers are taken to be faster than the step. One calculator jumped between all these structures, which is the likely cause of any warning on its trajectory's energy.", "known_errors": ["Against 15 barriers of small molecules on Ru, Rh, Ir and NiAl, derived from measurements (three are those of functionals that match molecular beams, one of them RPBE), the mean absolute error was 0.41 eV (46% of the mean size) in rev-vdW-DF2, 0.50 (55%) in r²SCAN+rVV10, 0.35 (39%) in optB88-vdW and 0.16 (18%) in RPBE. On average rev-vdW-DF2 put the 7 from the gas 0.56 eV (77%) too low, the 5 splittings on the surface 0.29 eV (31%) too low and the 3 recombinations 0.28 eV (22%) too high. In rev-vdW-DF2, 29 differences between them of over 0.2 eV (0.87 on average) were 58% off, and 86% had the right sign. So rev-vdW-DF2 missed our pass mark (0.2 eV and 25%, with differences under 50% off and 85% right in sign). RPBE met it. Trends between faces are barely tested. No measured case had a halogen, a precursor or a large ligand, or was on Mo or a silicide.", "In all 26 whole reactions that were checked against tabulated enthalpies (of metal halides, carbonyls and RuO₄), all four methods put the way from the gaseous precursor to the film too far uphill, by a mean 1.6 to 1.9 eV a molecule (47% to 57% of the mean size). Their spread doesn't show this error, and how it's shared among the steps is unknown.", "A random 162 steps were searched again on PET-MAD alone, about three times as hard and from another seed. In rev-vdW-DF2 its top was over 0.1 eV lower (about 14% of a typical barrier) in 24, and that much higher in 11. Only 10 of the lower ones were converged saddles that lead to the products, and those were at most 0.5 eV lower.", "As a test of the program alone, VASP made r²SCAN+rVV10 single points on the same structures for 1099 steps of smaller fragments without spin. Its barriers differed from our DFT code's by a mean 0.004 eV (0.6% of their mean size), and by at most 0.03."], "outcome": "The top is a saddle that was converged on DFT's forces, with a negative curvature along its mode. DFT relaxations from its two sides gave the structures before and after it. Those could stop at 0.05 eV/Å, so either may be a shelf and no true minimum.", "top_above_the_reactants_eV": {"rev-vdW-DF2": 0.83, "r²SCAN+rVV10": 0.79, "optB88-vdW": 0.9, "RPBE": 1.19, "range": "0.40 eV, 43% of their mean size (0.11 eV without RPBE)"}, "reaction_energy_eV": {"rev-vdW-DF2": -0.07, "r²SCAN+rVV10": -0.05, "optB88-vdW": -0.07, "RPBE": -0.03, "range": "0.04 eV, of values near zero (0.02 eV without RPBE)", "signs": "too near zero to tell"}, "rates": {"about": "By transition-state theory, at kT/h over the highest in free energy of the top and the two sides, with no tunnelling, diffusion or count of equivalent paths. Where two fragments meet, a constant is per site, and is to be multiplied by both coverages. The adsorbate's atoms vibrate harmonically on a rigid slab, with imaginary modes and those under 50 cm⁻¹ raised to that, which understates the entropy of what is loosely bound.", "°C": [200, 300, 400], "forward": {"rev-vdW-DF2_zero_point_change_to_the_top_eV": -0.11, "rev-vdW-DF2_prefactor_over_the_top_at_300_°C_per_s": "1.8e+12", "log10_rate_constant_per_s": {"rev-vdW-DF2": [4.5, 5.9, 6.9], "r²SCAN+rVV10": [4.9, 6.2, 7.2], "optB88-vdW": [3.7, 5.3, 6.3], "RPBE": [0.7, 2.7, 4.2], "range": [4.2, 3.5, 3.0], "range_without_RPBE": [1.2, 0.9, 0.9]}}, "backward": {"rev-vdW-DF2_zero_point_change_to_the_top_eV": -0.07, "rev-vdW-DF2_prefactor_over_the_top_at_300_°C_per_s": "8.9e+11", "log10_rate_constant_per_s": {"rev-vdW-DF2": [3.1, 4.7, 5.8], "r²SCAN+rVV10": [3.7, 5.2, 6.2], "optB88-vdW": [2.4, 4.1, 5.3], "RPBE": [-0.2, 1.9, 3.4], "range": [3.9, 3.3, 2.8], "range_without_RPBE": [1.3, 1.1, 0.9]}}}, "in_rev-vdW-DF2": {"apart": {"Rh(C2H5)Cl2*": "Rh to 2 Al and 2 Rh; Cl to 1 Rh (×2)", "RhCl2*": "Rh to 2 Al and 2 Rh; Cl to 1 Rh (×2)", "C2H5*": "C to 1 Rh"}, "along_the_path": {"before": {"eV_against_the_top_on_the_structures_mesh": -0.67, "parting_Rh1–C2_Å": 2.1, "bonded": "Rh to 2 Al and 2 Rh; Cl to 2 Rh; Cl to 1 Al and 1 Rh"}, "top": {"eV_against_the_top_on_the_structures_mesh": 0.0, "parting_Rh1–C2_Å": 2.33, "bonded": "Rh to 2 Al and 2 Rh; C to 1 Rh; Cl to 1 Al and 1 Rh (×2)"}, "after": {"eV_against_the_top_on_the_structures_mesh": -0.42, "parting_Rh1–C2_Å": 3.46, "bonded": "Rh to 2 Al and 2 Rh; C to 1 Al and 1 Rh; Cl to 1 Al and 1 Rh (×2)"}}, "at_the_top": {"bonds_to_the_slab_Å": {"Rh1–Al(s)": [2.42, 2.46], "Rh1–Rh(s)": [2.84, 2.95], "C2–Rh(s)": [2.33], "Cl9–Al(s)": [2.62], "Cl9–Rh(s)": [2.67], "Cl10–Al(s)": [2.57], "Cl10–Rh(s)": [2.58]}, "own_bonds_Å": {"Rh1–C2": 2.33, "Rh1–H4": 1.92, "C2–H4": 1.14, "C2–C5": 1.52, "Rh1–Cl9": 2.4, "Rh1–Cl10": 2.48}, "bader_charge_e": -1.6, "bader_charges_e": {"Rh1": -0.36, "C2": -0.19, "C5": 0.01, "Cl9": -0.53, "Cl10": -0.55}, "work_function_eV": {"clean": 5.05, "with_it": 4.69}, "d_band_centre_of_the_bonded_atoms_when_clean_eV": -1.61, "largest_move_of_a_slab_atom_Å": 0.22, "wavenumbers_cm-1": "120i 56 73 83 98 128 137 148 176 181 198 234 247 294 336 504 868 958 988 1098 1197 1309 1362 1389 1423 2480 2494 2918 2973 2985", "structure_Å": "Rh1 0.00 0.00 1.78; C2 1.38 -1.82 2.24; H3 2.46 -1.75 2.46; H4 0.98 -1.09 3.03; C5 0.79 -3.18 2.55; H6 -0.05 -3.49 1.86; H7 1.55 -3.98 2.53; H8 0.30 -3.21 3.54; Cl9 -2.16 -0.98 2.16; Cl10 2.08 1.31 2.08; Al(s) 0.76 1.28 -0.12; Al(s) -0.90 -1.26 -0.13; Rh(s) -1.80 1.25 -0.19; Rh(s) 1.69 -1.39 -0.03; Rh(s) -3.52 -1.19 -0.13; Rh(s) 3.42 1.11 -0.12"}}, "run_times": ["a search for a fragment's poses with the learned potential PET-MAD (74 atoms): 603 s on 16 vCPUs (Intel Xeon).", "a search for a step's saddles with the learned potential PET-MAD (74 atoms): 1,304 s on 16 vCPUs (AMD EPYC).", "rev-vdW-DF2 search for a saddle and its ends in our DFT code, with the learned potential PET-MAD choosing the steps, 2 runs (74 atoms): 466 to 1,819 s each on 16 vCPUs (AMD EPYC, Intel Xeon).", "rev-vdW-DF2 relaxation of a slab in our DFT code (64 atoms): 21 s on 16 vCPUs (AMD EPYC).", "rev-vdW-DF2 single point on a slab in our DFT code, with a search for lower electronic states, 3 runs (64 to 74 atoms): 12 to 206 s each on 16 vCPUs (AMD EPYC).", "r²SCAN+rVV10 single point on a slab in our DFT code, with a search for lower electronic states, 2 runs (64 to 74 atoms): 72 to 106 s each on 16 vCPUs (AMD EPYC).", "optB88-vdW single point on a slab in our DFT code, with a search for lower electronic states, 2 runs (64 to 74 atoms): 21 to 28 s each on 16 vCPUs (AMD EPYC).", "RPBE single point on a slab in our DFT code, with a search for lower electronic states, 2 runs (64 to 74 atoms): 18 to 24 s each on 16 vCPUs (AMD EPYC).", "searches for saddles and their ends with a learned potential, and not DFT (74 atoms): 25 s on one shared H100.", "rev-vdW-DF2 force constants of an adsorbate by finite differences in our DFT code, 2 runs (74 atoms): 267 to 952 s each on 16 vCPUs (AMD EPYC, Intel Xeon)."]}